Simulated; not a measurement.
{"formula": "Sr2CuGaO3S", "space_group": "P4/nmm", "property": "point defect", "of": {"defect": "Si on Ga's site"}, "method": {"name": "r²SCAN supercell at one k-point, searched from several starting structures in PBEsol, corrected for its size, and set against HSE06's band edges", "program": "VASP 6.6.1, with our DFT code for the band edges and the permittivity, and pydefect 0.10.1 for the correction"}, "notes": ["Charges from +1 to −1 were calculated, in a supercell of 128 atoms whose images lie 10.9 Å apart. There, at one mean-value k-point, away from Γ, VASP relaxed ten defect structures with PBEsol, and then, with r²SCAN, the best at each charge that the defect held. A relaxation stops, often at its first step in the second functional, once it is predicted to gain under 4 meV more in the first or 8 meV in the second, and that gain is counted. One that runs out of steps may have up to 50 meV left. The size correction (after Kumagai and Oba) uses a static permittivity of 13.2 to 16.0 by axis.", "O₂ is taken as no richer than at 1000 K and 1 bar, and all else is at 0 K.", "Only the nearest neighbours are listed, so longer bonds may be left out.", "The remaining notes are on the crystal's structure and ground state.", "r²SCAN puts Cu's and Ag's filled d levels too high, so such a compound's gap is typically 0.8 to 1.5 eV too narrow, and can close."], "caution": "Some of these results are doubtful; see the notes after them.", "values": {"host_band_gap_eV": 2.06, "stable_charges": [1, 0], "transition_levels": [{"charges": "+1/0", "above_valence_band_eV": 2.04, "below_conduction_band_eV": 0.02, "kind": "shallow donor"}], "formation_energy_with_fermi_level_at_valence_band_top_eV": {"+1": 1.45, "0": 3.49}, "formation_energy_with_fermi_level_in_mid_gap_eV": 2.48, "growth_for_these_energies": {"favours_the_defect": "most", "chemical_potentials_from_elements_at_0_K_eV": {"Si": -6.33, "Ga": -2.11}, "in_equilibrium_with": ["the phases into which the crystal would decompose, in its place", "solid SrS from the Materials Project", "solid Sr₂Ga₂O₅ from the Materials Project", "solid SrSO₄ from the Materials Project", "solid Sr₃Ga₄O₉ from the Materials Project", "solid Sr₂SiO₄ from the Materials Project"]}}, "structure": {"origin_choice": 2, "cell": {"a": 3.858, "c": 15.749}, "sites": [["Sr", "2c", 0.25, 0.25, 0.1843], ["Sr", "2c", 0.25, 0.25, 0.4133], ["Cu", "2a", 0.75, 0.25, 0], ["Ga", "2c", 0.25, 0.25, 0.6884], ["O", "2c", 0.25, 0.25, 0.5693], ["O", "4f", 0.75, 0.25, 0.2884], ["S", "2c", 0.25, 0.25, 0.9099]], "relaxed_in": "r²SCAN", "starting_structure": "a calculated one from the Materials Project"}, "ground_state": {"method": "r²SCAN", "program": "our DFT code", "energy_above_hull_meV_per_atom": 15, "magnetic_order": "none"}, "notes_on_the_results": {"notes": ["Aligned by the mean electrostatic potential, HSE06's valence-band top lies 0.69 eV below r²SCAN's, and its conduction-band bottom 0.18 eV above r²SCAN's, whose gap is 1.19 eV with the supercell's settings. Unless it is said below, a deep level stays put while those edges move, so its depth changes by that edge's shift.", "The level (+1/0) is shallow: no deeper state of its electron was found by a search that began in PBEsol, and a hydrogen-like model with a calculated band mass of 0.31 free-electron masses binds it by roughly 0.019 eV.", "At a charge of +1, it has 5 O at 1.68 to 1.80 Å, where Ga had 5 O at 1.88 to 1.96 Å.", "These energies put the crystal 15 meV per atom above its competing phases of other formulas, which is within the functional's error, so it is taken as level with them, which narrows the chemical potentials' range or fixes them.", "At a charge of −1 the extra electrons spread widely from each of the search's usual starting structures that settled in PBEsol, whose conduction band lies too low. So four distorted starting structures were relaxed again at a k-point where that band lies 1.00 eV higher. None gave a settled structure with those electrons localised in the gap. A DX centre isn't ruled out."], "on_the_method": {"known_error": "Twenty donors' levels were 0.15 eV from measured ones on average, but the seven deeper than 0.1 eV were 0.4 off and the worst 1.4; formation energies were 0.5 eV off for Schottky and Frenkel pairs, nearly all in halides, and a like calculation of neutral oxygen vacancies was 0.8 eV off."}}, "run_times": {"this_property": ["Our DFT code, r²SCAN single point (16 atoms, 36 k-points): 10 s on 4 vCPUs (AMD EPYC).", "Our DFT code, HSE06 single point (16 atoms, 98 k-points): 77 s on 16 vCPUs (AMD EPYC).", "Our DFT code, r²SCAN single point with band energies (16 atoms, 98 k-points, bands at 4 k-points): 14 s on 4 vCPUs (AMD EPYC).", "Our DFT code, r²SCAN DFPT Γ-point phonons, permittivity and Born charges with their ground state (16 atoms, 98 k-points, further k-points of its own for the field's response): 64 s on 16 vCPUs (AMD EPYC).", "pydefect, finite-size charge corrections, 10 runs: 2 to 3 s each on 4 vCPUs, summing to 28 s.", "Its runs, timed or not, include those on the perfect crystal, and any on an element, but not those behind its hull of competing phases."]}}